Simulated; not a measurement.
{"material": "amorphous SiO₂/largely crystalline HfO₂ with an oxide layer of 50% Sr and 50% Zr", "family": "dipole layers between amorphous silica and largely crystalline hafnia", "design": {"dopant": "Zr", "codopant": "Sr", "share": 50}, "added_cations_1e14_per_cm2": {"Sr": 3.63, "Zr": 3.63}, "method": "Learned potentials made this structure. NEP89 quenched the two films, and PET-MAD relaxed them, and then, with every mass set to 25 u, melted the middle of the stack at 5000 K, held it at 3200 K for 4.5 ps, cooled it to 1400 K in 9 ps and then to 100 K, and relaxed it. r²SCAN at 500 eV (PAW, Γ point, dipole correction) then relaxed it for up to 12 steps, towards 0.12 eV/Å. Atoms tagged 0 stayed where the potentials put them, and those tagged 2 moved as one body. The undoped stacks' and crystalline oxides' values were calculated beforehand in the DFT code, with the same PAW files. A threshold shift is the vacuum step of a blank, which is the same stack with a layer of HfO₂, less this stack's.", "check_against_measurements": "This method missed its check: for six elements, differences between mean shifts were 0.32 V off, where 0.25 was allowed and predicting no change gives 0.44. That supports a large change's direction, and not its size. The other quantities are unchecked. Measured with Sr alone, in other stacks: the most negative of five caps of unknown dose (Kirsch et al., Applied Physics Letters, 2008), whose shifts were 0.25 to 0.6 V in size (Sivasubramani et al., VLSI Symposium 2007). No measured shift was compared for Zr.", "limits": "There is no silicon channel, gate metal or fixed charge, and the layer was put at the interface by hand. The potentials have no explicit long-range electrostatics. PET-MAD's energies favour large dipoles more than r²SCAN's do, so it probably exaggerates differences between layers. The slab's free faces can set its gap. The melt's height is fixed by an assumed volume for each oxide, which the added thickness mostly repeats.", "note": "This is one small glass. Its step scatters from glass to glass by 0.6 to 1.2 V, depending on the layer, so only the mean of many is a prediction. A state's shares are as the DFT code divides it among the atoms, and another division would give other shares.", "zero_of_the_shifts": "The blank only adds HfO₂ to HfO₂, which should shift nothing, yet its vacuum step lies 0.26 ± 0.05 V from that of the stack with no layer, for an unknown cause. So the zero of these shifts is unsure by about that much, and those from the blank were mostly more negative than the measured ones.", "threshold_shift_of_all_cells_V": {"mean": -0.602, "standard_error": 0.078, "cells": 128, "mean_from_the_stack_with_no_layer": -0.338}, "r2SCAN": {"vacuum_step_hafnia_less_silica_eV": -2.463, "slab_gap_eV": 2.626, "highest_filled_state_shares": {"O": 0.94, "Si": 0.04, "Hf": 0.0, "Zr": 0.0, "Sr": 0.02}, "lowest_empty_state_shares": {"O": 0.39, "Si": 0.0, "Hf": 0.61, "Zr": 0.0, "Sr": 0.0}, "threshold_shift_V": 0.874, "largest_force_left_eV_per_angstrom": 0.663, "dopants": {"Sr": {"effective_coordination_number": 4.67, "oxygen_bond_angstrom": 2.53, "share_of_its_oxygens_on_Si": 0.45, "share_of_its_oxygens_on_Hf": 0.59}, "Zr": {"effective_coordination_number": 4.97, "oxygen_bond_angstrom": 2.077, "share_of_its_oxygens_on_Si": 0.5, "share_of_its_oxygens_on_Hf": 0.44}}, "Si_O_Si_bridges": 41, "oxygens_on_one_Si": 14, "O_O_bonds": 0}, "structure_from_the_learned_potentials": {"cell_angstrom": [10.5, 10.5, 29.0], "elements": "O Si O O Si O O O O O O O Si Si O O Si Si O O Si O O O O O O Si Si O Si Si O Si Si Si O Si O O O Si Si O O O O O Si Si O O Si Si O O O O O O Si O O O O Si O O O O Si O O O O Hf O O Hf O O O O O O O Hf O O O O O O Hf O O O O Hf O O O Hf Hf O O Hf Hf O O O O O O O O Hf O Hf O Hf Hf O Hf O Hf O Hf O Hf Hf O Hf O O Hf O Hf Hf O O Hf O Hf Zr O Sr O O Zr O O O Sr O O Sr Zr Zr O Sr O O O", "tags": "11101010001001110000010010011111101100010101111100010010000101001011001012222211221111222121212211221211112221111112122212222121211121212221121111111111111111111111", "positions_angstrom": [[5.888, 5.338, 11.718], [6.599, 0.673, 17.37], [10.194, 2.222, 10.611], [10.174, 3.996, 5.141], [6.188, 1.626, 11.839], [6.128, 1.006, 5.619], [5.815, 1.392, 10.256], [4.032, 7.667, 8.242], [0.287, 7.834, 7.457], [8.171, 8.088, 7.807], [4.372, 3.895, 10.26], [9.475, 1.37, 5.532], [5.433, 10.312, 6.513], [3.301, 3.339, 9.214], [10.072, 8.658, 9.785], [9.358, 0.0, 11.327], [9.619, 8.668, 8.207], [2.504, 10.096, 6.775], [2.319, 4.42, 5.52], [2.261, 8.677, 5.973], [0.765, 8.012, 5.913], [7.109, 6.934, 9.929], [1.303, 0.606, 6.402], [10.314, 9.224, 5.302], [0.587, 8.884, 12.27], [5.412, 8.695, 6.196], [7.575, 3.194, 5.443], [6.205, 5.431, 15.667], [2.843, 0.2, 9.671], [3.343, 1.68, 9.16], [6.17, 6.885, 11.283], [8.841, 1.395, 10.731], [10.112, 4.594, 9.817], [4.936, 7.294, 6.938], [4.661, 4.311, 11.816], [0.518, 3.57, 10.705], [6.409, 2.52, 7.746], [6.594, 1.3, 8.807], [6.242, 6.45, 7.385], [1.841, 3.55, 9.823], [8.523, 5.543, 8.365], [0.206, 9.697, 10.932], [10.264, 0.127, 6.186], [8.142, 1.232, 9.278], [0.71, 4.215, 12.142], [5.871, 0.627, 13.037], [3.303, 4.501, 12.663], [6.844, 7.708, 12.446], [9.132, 2.937, 5.85], [0.816, 5.0, 5.773], [6.099, 10.469, 7.996], [3.897, 9.664, 10.313], [6.217, 2.586, 6.12], [9.75, 4.507, 8.239], [5.882, 3.992, 16.531], [9.269, 3.171, 7.454], [0.504, 5.069, 7.371], [4.152, 6.164, 6.062], [0.719, 6.55, 5.209], [4.709, 7.348, 10.807], [3.755, 4.588, 6.292], [8.161, 0.683, 16.858], [2.544, 9.824, 8.367], [3.454, 4.271, 7.856], [2.182, 7.535, 10.184], [7.463, 6.754, 8.378], [5.374, 2.934, 12.447], [7.786, 2.016, 11.776], [3.888, 0.28, 6.372], [4.923, 3.544, 5.794], [3.634, 8.044, 9.839], [9.679, 10.195, 7.649], [3.662, 8.699, 17.823], [2.754, 2.366, 21.839], [0.028, 2.357, 22.034], [4.158, 7.607, 22.329], [2.786, 0.609, 23.79], [8.038, 0.609, 23.79], [0.103, 4.1, 18.686], [4.028, 7.559, 20.134], [0.022, 5.854, 22.038], [8.032, 4.108, 23.804], [3.747, 2.716, 18.049], [6.704, 4.073, 19.924], [5.418, 6.842, 16.119], [1.026, 4.836, 15.248], [9.405, 4.104, 22.329], [2.782, 4.106, 23.799], [0.347, 0.602, 23.848], [9.138, 9.964, 14.332], [2.745, 5.852, 21.842], [10.129, 6.89, 13.813], [7.995, 5.852, 21.843], [7.822, 5.856, 19.676], [8.004, 2.368, 21.843], [0.028, 9.352, 22.03], [6.425, 1.882, 18.522], [3.992, 5.785, 18.184], [1.495, 2.357, 23.421], [8.034, 7.605, 23.794], [1.47, 7.579, 19.837], [5.593, 7.612, 23.859], [5.256, 7.461, 18.285], [10.099, 0.635, 18.02], [7.535, 2.378, 14.694], [9.239, 4.174, 20.215], [4.158, 4.108, 22.328], [6.746, 2.36, 23.426], [5.274, 9.357, 22.037], [1.288, 5.751, 18.076], [8.842, 0.62, 20.04], [1.48, 4.169, 20.095], [9.194, 7.557, 20.156], [3.989, 4.124, 20.214], [0.04, 7.571, 16.319], [0.343, 7.605, 23.854], [5.242, 4.027, 18.444], [5.598, 0.608, 23.851], [9.41, 7.603, 22.326], [5.591, 4.108, 23.858], [7.899, 9.221, 19.685], [4.164, 0.61, 22.325], [2.782, 7.605, 23.796], [6.742, 5.857, 23.429], [5.279, 2.361, 22.036], [7.946, 2.506, 19.71], [5.271, 5.86, 22.043], [2.76, 9.229, 19.586], [2.752, 9.356, 21.841], [2.631, 5.847, 19.709], [0.003, 7.566, 18.438], [9.18, 2.687, 18.139], [1.494, 9.352, 23.421], [9.212, 9.163, 18.209], [8.004, 9.355, 21.842], [2.731, 2.428, 19.693], [0.34, 4.104, 23.855], [9.415, 0.604, 22.324], [6.744, 9.357, 23.423], [3.543, 0.569, 20.104], [1.014, 2.111, 18.691], [1.49, 5.852, 23.425], [9.302, 5.816, 18.187], [0.26, 8.762, 14.262], [5.546, 2.695, 14.688], [5.562, 4.742, 14.345], [0.436, 6.603, 11.28], [6.5, 5.807, 18.198], [0.273, 2.264, 14.001], [1.823, 3.548, 13.868], [6.433, 9.733, 18.248], [1.421, 0.183, 10.488], [2.046, 8.968, 14.967], [2.797, 6.84, 16.022], [5.526, 0.877, 16.171], [7.816, 5.707, 15.542], [2.865, 0.501, 16.203], [9.799, 5.922, 15.457], [9.242, 1.369, 14.92], [1.159, 9.823, 18.539], [6.701, 9.191, 14.093], [0.278, 0.804, 16.24], [6.669, 7.635, 19.81], [3.366, 2.492, 14.709]]}, "structure_after_r2SCAN": {"cell_angstrom": [10.5, 10.5, 29.0], "elements": "O Si O O Si O O O O O O O Si Si O O Si Si O O Si O O O O O O Si Si O Si Si O Si Si Si O Si O O O Si Si O O O O O Si Si O O Si Si O O O O O O Si O O O O Si O O O O Si O O O O Hf O O Hf O O O O O O O Hf O O O O O O Hf O O O O Hf O O O Hf Hf O O Hf Hf O O O O O O O O Hf O Hf O Hf Hf O Hf O Hf O Hf O Hf Hf O Hf O O Hf O Hf Hf O O Hf O Hf Zr O Sr O O Zr O O O Sr O O Sr Zr Zr O Sr O O O", "tags": "11101010001001110000010010011111101100010101111100010010000101001011001012222211221111222121212211221211112221111112122212222121211121212221121111111111111111111111", "positions_angstrom": [[5.915, 5.288, 11.515], [7.2, 0.501, 17.077], [10.128, 2.221, 10.662], [10.174, 3.996, 5.141], [6.148, 1.619, 11.746], [6.128, 1.006, 5.619], [5.756, 1.393, 10.2], [4.032, 7.667, 8.242], [0.287, 7.834, 7.457], [8.171, 8.088, 7.807], [4.04, 3.938, 10.4], [9.475, 1.37, 5.532], [5.433, 10.312, 6.513], [3.224, 3.312, 9.171], [10.09, 8.66, 9.781], [9.376, -0.027, 11.345], [9.619, 8.668, 8.207], [2.504, 10.096, 6.775], [2.319, 4.42, 5.52], [2.261, 8.677, 5.973], [0.765, 8.012, 5.913], [7.12, 6.999, 9.914], [1.303, 0.606, 6.402], [10.314, 9.224, 5.302], [0.722, 8.868, 12.21], [5.412, 8.695, 6.196], [7.575, 3.194, 5.443], [6.808, 5.281, 15.278], [2.849, 0.21, 9.655], [3.406, 1.668, 9.145], [6.19, 6.873, 11.246], [8.823, 1.343, 10.715], [10.104, 4.595, 9.845], [4.936, 7.294, 6.938], [4.668, 4.355, 11.849], [0.542, 3.506, 10.631], [6.409, 2.52, 7.746], [6.594, 1.3, 8.807], [6.242, 6.45, 7.385], [1.662, 3.354, 9.507], [8.523, 5.543, 8.365], [0.247, 9.686, 10.919], [10.264, 0.127, 6.186], [8.132, 1.167, 9.27], [1.036, 4.046, 12.052], [5.853, 0.666, 12.996], [3.494, 4.693, 12.935], [6.886, 7.57, 12.475], [9.132, 2.937, 5.85], [0.816, 5.0, 5.773], [6.099, 10.469, 7.996], [3.904, 9.683, 10.313], [6.217, 2.586, 6.12], [9.75, 4.507, 8.239], [6.594, 3.822, 16.139], [9.269, 3.171, 7.454], [0.504, 5.069, 7.371], [4.152, 6.164, 6.062], [0.719, 6.55, 5.209], [4.726, 7.397, 10.845], [3.755, 4.588, 6.292], [8.757, 0.482, 16.551], [2.544, 9.824, 8.367], [3.454, 4.271, 7.856], [2.216, 7.538, 10.147], [7.463, 6.754, 8.378], [5.363, 2.924, 12.349], [7.736, 1.981, 11.705], [3.888, 0.28, 6.372], [4.923, 3.544, 5.794], [3.662, 8.062, 9.831], [9.679, 10.195, 7.649], [4.399, 8.48, 17.361], [3.564, 2.146, 21.349], [0.838, 2.138, 21.543], [4.968, 7.388, 21.839], [3.596, 0.389, 23.3], [8.847, 0.39, 23.3], [0.935, 3.902, 17.833], [4.841, 7.364, 19.675], [0.832, 5.635, 21.548], [8.842, 3.889, 23.314], [4.57, 2.527, 17.581], [7.554, 3.891, 19.52], [6.119, 6.732, 15.75], [1.113, 4.216, 15.528], [10.214, 3.885, 21.839], [3.592, 3.887, 23.309], [1.157, 0.383, 23.358], [9.422, 9.724, 14.112], [3.555, 5.632, 21.352], [10.9, 6.704, 13.751], [8.805, 5.632, 21.353], [8.659, 5.637, 19.178], [8.814, 2.148, 21.353], [0.838, 9.133, 21.54], [7.166, 1.763, 18.166], [4.776, 5.554, 17.762], [2.305, 2.137, 22.931], [8.844, 7.386, 23.304], [2.299, 7.383, 19.538], [6.403, 7.392, 23.369], [5.996, 7.235, 17.854], [10.818, 0.355, 17.553], [7.88, 2.046, 14.398], [10.109, 3.961, 19.62], [4.968, 3.889, 21.838], [7.556, 2.141, 22.936], [6.084, 9.137, 21.547], [2.065, 5.76, 17.627], [9.656, 0.43, 19.565], [2.262, 3.904, 19.328], [9.992, 7.332, 19.702], [4.759, 3.892, 19.763], [0.722, 7.535, 16.054], [1.153, 7.386, 23.364], [6.048, 3.826, 18.092], [6.408, 0.389, 23.361], [10.22, 7.384, 21.836], [6.4, 3.889, 23.367], [8.617, 9.022, 19.249], [4.973, 0.391, 21.835], [3.592, 7.386, 23.306], [7.552, 5.638, 22.939], [6.089, 2.142, 21.546], [8.825, 2.339, 19.218], [6.081, 5.64, 21.552], [3.563, 8.994, 19.14], [3.562, 9.136, 21.35], [3.378, 5.63, 19.22], [0.857, 7.487, 18.1], [9.996, 2.416, 17.575], [2.304, 9.133, 22.931], [9.89, 8.953, 17.784], [8.814, 9.136, 21.351], [3.49, 2.192, 19.141], [1.15, 3.884, 23.365], [10.224, 0.385, 21.833], [7.554, 9.138, 22.933], [4.313, 0.344, 19.611], [1.888, 1.747, 17.967], [2.3, 5.633, 22.935], [10.047, 5.609, 17.611], [0.812, 8.714, 14.252], [5.908, 2.545, 14.483], [5.968, 4.622, 14.072], [0.555, 6.554, 11.272], [7.286, 5.585, 17.741], [0.737, 1.931, 13.784], [2.086, 3.342, 13.854], [7.083, 9.598, 17.986], [1.42, 0.23, 10.461], [2.734, 8.808, 14.526], [3.649, 6.714, 15.247], [6.069, 0.623, 15.934], [8.394, 5.54, 15.058], [3.454, 0.249, 15.87], [10.314, 5.804, 15.387], [9.593, 1.091, 14.616], [1.856, 9.497, 18.15], [6.998, 9.235, 13.927], [0.828, 0.08, 15.714], [7.476, 7.39, 19.336], [3.699, 2.396, 14.614]]}, "run_times": ["melt and quench of 2 cells with the learned potential PET-MAD, 64 runs (164 atoms): 3,184 to 4,962 s each on 4 vCPUs (AMD EPYC, Intel Xeon).", "r²SCAN relaxation, 128 runs (164 atoms): 120 to 1,260 s each on 16 vCPUs (AMD EPYC, Intel Xeon).", "HSE06 single point, 4 runs (164 atoms): 461 to 1,024 s each on 16 vCPUs (AMD EPYC, Intel Xeon)."]}